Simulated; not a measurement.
{"formula": "Ge2VSe4", "space_group": "R-3m", "property": "Bader charges", "method": {"name": "r²SCAN+rVV10, with Bader's analysis of the density", "program": "our DFT code", "known_error": "In our tests on over 100 crystals, our DFT code's and VASP's mean charges of an element differed by 0.01 e in the median, and by about 0.3 e at most, in perchlorates, where our DFT code's match a calculation with all the electrons."}, "notes": ["Sites are numbered by element in the order of the structure's list, and are given only where an element's atoms differ by 0.05 e or more.", "A Bader charge is not an oxidation state: in a salt it's usually smaller, and in an alloy it also counts how the atoms share the space.", "Our own script averages the atoms' charges, and gives any maximum of the density on a bond between two like atoms of a non-metal or metalloid to those atoms.", "Electrons between the atoms, as in an electride, count as an atom's unless the density has a maximum there.", "The remaining notes are on the crystal's structure and ground state.", "Without a U, r²SCAN+rVV10 can turn an insulating sulfide or selenide with moments into a metal, as r²SCAN did GaV₄S₈ in our tests, though most such metals had no gap in HSE06 either.", "r²SCAN+rVV10 can give a metal moments that are too large, or that the real one lacks, and can choose the wrong order."], "caution": "The crystal's structure or ground state is in some doubt; see the notes after the results.", "structure": {"cell": {"a": 3.657, "c": 39.89}, "sites": [["Ge", "6c", 0, 0, 0.241], ["V", "3a", 0, 0, 0], ["Se", "6c", 0, 0, 0.1273], ["Se", "6c", 0, 0, 0.3695]], "relaxed_in": "r²SCAN+rVV10", "starting_structure": "a calculated one from the Alexandria database"}, "values": {"mean_charges_e": {"Ge": 0.74, "V": 1.37, "Se": -0.71}, "charges_of_unlike_sites_e": {"Se1": -0.57, "Se2": -0.85}, "mean_basin_volumes_Å3": {"Ge": 17.3, "V": 10.6, "Se": 27.2}}, "ground_state": {"method": "r²SCAN+rVV10", "program": "our DFT code", "energy_above_hull_meV_per_atom": 41, "magnetic_order": "antiferromagnetic"}, "notes_on_the_results": {"notes": ["The remaining notes are on the crystal's structure and ground state.", "A distortion to a lower symmetry strains the crystal by up to 0.8% and shifts atoms by up to 0.03 Å, which is averaged out in the structure that is given."]}, "run_times": {"this_property": ["Our DFT code, r²SCAN+rVV10 single point with Bader charges (14 atoms, 320 k-points, spin-polarised): 1.8 min on 16 vCPUs (AMD EPYC)."]}}